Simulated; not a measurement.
{"formula": "TiS5", "space_group": "Cmcm", "property": "relaxed structure and formation energy", "method": {"name": "r²SCAN+rVV10", "program": "dft", "known_error": "On layered crystals in our tests, it missed measured formation enthalpies by 0.08 eV per atom and volumes by 1.9% on average. Its competing phases and elements may have used any of our builds. Put on one zero, their energies agreed within 0.13 meV per atom in nine of ten, but about one magnetic run in fifty ended in another state."}, "notes": ["A learned potential took the relaxation's first steps, and DFT finished it. No distortion of lower symmetry was looked for, except any that an order of spins or orbitals brings, so the crystal may be unstable against one.", "The hull is built from a list of measured and predicted phases of these elements, in the same method. Most of those were relaxed by a learned potential and then loosely by DFT, which in a few left the potential's cell as it was.", "In our tests the cohesive energies of 22 transition metals missed by 0.4 eV per atom on average, and a compound carries its elements' errors in proportion.", "A label such as S1 counts that element's sites, in the structure's order.", "The formation energy is relative to ω-Ti (lower in r²SCAN+rVV10 than its usual form) and orthorhombic S₈.", "Our list of phases has no other structure of this formula, so none was compared."], "caution": "Some of these results are doubtful; see the notes after them.", "values": {"formation_energy_eV_per_atom": -0.671, "energy_above_hull_meV_per_atom": 103, "cohesive_energy_eV_per_atom": 4.05, "band_gap_eV": 0.0, "states_at_fermi_level_per_eV_per_atom": 0.005, "unenhanced_sommerfeld_coefficient_mJ_per_K2_per_mol_of_atoms": 0.011, "density_g_per_cm3": 2.84, "volume_Å3_per_atom": 20.3, "magnetic_order": "none", "dimensions_of_bonding": 2, "is_polar": false, "nearest_neighbours_Å": {"S–S": 2.06, "Ti–S": 2.45}, "neighbours": {"Ti": "8 S (2 at 2.45, 4 at 2.47 and 2 at 2.52 Å)", "S1": "2 Ti at 2.45 Å (86° apart) and 4 S at 2.79 Å", "S2": "4 S (2 at 2.26 and 2 at 2.79 Å) and 1 Ti at 2.52 Å", "S3": "1 S at 2.06 Å and 2 Ti at 2.47 Å"}, "shortest_distances_of_other_pairs_Å": {"Ti–Ti": 3.35}, "lowest_mixture_of_other_formulas": [{"formula": "TiS3", "space_group": "P2_1/m", "share_of_atoms": 0.667, "formation_energy_eV_per_atom": -1.161, "structure_is_from": "the Materials Project"}, {"formula": "S", "share_of_atoms": 0.333}], "energy_above_that_mixture_meV_per_atom": 103}, "structure": {"cell": {"a": 3.345, "b": 12.825, "c": 11.354}, "sites": [["Ti", "4c", 0, 0.1802, 0.25], ["S", "4c", 0, 0.8197, 0.25], ["S", "8f", 0, 0.2794, 0.0581], ["S", "8f", 0, 0.436, 0.6595]], "relaxed_in": "r²SCAN+rVV10", "before_relaxation": {"source": "a calculated one from the Open Quantum Materials Database", "space_group": "Cmcm", "cell": {"a": 3.353, "b": 13.694, "c": 11.36}, "sites": [["Ti", "4c", 0, 0.1847, 0.25], ["S", "4c", 0, 0.816, 0.25], ["S", "8f", 0, 0.2779, 0.059], ["S", "8f", 0, 0.4245, 0.6593]]}}, "notes_on_the_results": {"notes": ["The states at the Fermi level are averaged over about 0.1 eV. The mesh of k-points doesn't resolve so few, so they and the Sommerfeld coefficient are only rough.", "Through its 8 S, Ti shares faces with 2 Ti.", "The strongest bonds, judged by their lengths, form layers, and the shortest contact between those is S–S at 3.70 Å.", "No lower state came from starting with parallel or opposed spins.", "Any gap is under 0.05 eV, as the valence and conduction bands touch or nearly do.", "Its bands, in r²SCAN+rVV10, touch or overlap only slightly, and that functional can close a real gap."]}, "run_times": {"relaxation_and_ground_state": ["The learned potential PET-MAD, first guess at the structure, which DFT may not use (12 atoms): 11 s on 4 vCPUs (Intel Xeon).", "r²SCAN+rVV10 single point, 4 runs (12 atoms): from 5 s (80 k-points, light settings) to 21 s (48 k-points, spin-polarised) on 4 vCPUs, summing to 51 s.", "r²SCAN+rVV10 single point (24 atoms, 40 k-points, spin-polarised, light settings): 18 s on 16 vCPUs (Intel Xeon).", "r²SCAN+rVV10 relaxation (12 atoms, 80 k-points, 9 steps): 11 s on 16 vCPUs (AMD EPYC).", "r²SCAN+rVV10 relaxation (12 atoms, 180 k-points, 5 steps): 39 s on 4 vCPUs (Intel Xeon Platinum 8375C).", "r²SCAN+rVV10 single point with band energies, 2 runs (12 atoms, 96 k-points): 3 s (bands at 131 k-points) and 3 s (bands at 574 k-points) on one H100 GPU.", "r²SCAN+rVV10 single point with band energies, 4 runs (12 atoms, 96 k-points): from 7 s (bands at 31 k-points) to 14 s (bands at 33 k-points) on 4 vCPUs, summing to 40 s.", "Together these used 17 vCPU-minutes and 6 s of an H100."]}}